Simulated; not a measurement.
{"formula": "BaCuGa6", "space_group": "P4/mmm", "property": "orbital make-up of the electronic states", "method": {"name": "r²SCAN, with Löwdin's projections of the states", "program": "our DFT code", "known_error": "In our tests on 61 crystals, our DFT code and VASP agreed within 0.05 eV on a centre and 1 point on a share nine times in ten, but another choice of orbitals often changes a share by 10 to 60% of itself, and typically moves a centre by 0.1 eV, or by 0.3 for an early metal's d and 0.7 for a metal's p."}, "notes": ["Our DFT code projects the states on free atoms' orbitals, made orthogonal by Löwdin's method, and our own script averages over energy, so counts and shares are approximate.", "A shell's centre is the mean energy of the middle 80% of its filled states, over all its element's atoms, and its marks are the means around their 10% and 90% points. Its count includes its share of the bonds, so a formally empty shell has one too.", "Energies are from the Fermi level, and states are counted down to −12 eV, or −17 for Ba 5p, Ga 4s and Ga 4p. A shell may have gaps between its marks, so its centre is a mean and needn't be a level. Weight in a distant band can pull a mark far out, and the centre too.", "Densities of states are of both spins, and are converged to about 5%, except beside narrow peaks and in dips. Those at the Fermi level are averaged over about 0.1 eV, so beside a steep edge they take in its tail.", "The rest of the states lies in shells that aren't named, such as most elements' outer s, or in no orbital, as between the atoms. Most metals' empty p shells aren't projected on, so their neighbours' counts and shares take in part of that weight.", "The empty d shell of Ba is projected on for the shares, and not for the counts.", "The d shell of Ba is wide enough to take in part of the neighbours' states, so its weight at the Fermi level can be too high.", "These states are calculated without spin–orbit coupling, which would split Ba 5p."], "structure": {"cell": {"a": 4.46, "c": 7.933}, "sites": [["Ba", "1a", 0, 0, 0], ["Cu", "1b", 0, 0, 0.5], ["Ga", "2h", 0.5, 0.5, 0.1623], ["Ga", "4i", 0, 0.5, 0.3372]], "relaxed_in": "r²SCAN", "starting_structure": "a calculated one from the Alexandria database"}, "values": {"filled_shells": {"Ba 5p": {"electrons_per_atom": 5.9, "centre_eV": -13.5, "lower_mark_eV": -13.7, "upper_mark_eV": -11.6}, "Cu 3d": {"electrons_per_atom": 9.7, "centre_eV": -3.56, "lower_mark_eV": -4.3, "upper_mark_eV": -2.6}, "Ga 4s": {"electrons_per_atom": 1.1, "centre_eV": -6.46, "lower_mark_eV": -9.7, "upper_mark_eV": -2.3}, "Ga 4p": {"electrons_per_atom": 2.2, "centre_eV": -3.4, "lower_mark_eV": -8.8, "upper_mark_eV": -0.7}}, "states_at_the_fermi_level_per_eV_per_atom": 0.24, "mean_states_per_eV_per_atom_in_ranges_from_the_fermi_level": {"−1.5 to 0 eV": 0.37, "−0.3 to 0 eV": 0.25, "0 to 0.3 eV": 0.25, "0 to 1.5 eV": 0.26}, "shares_at_the_fermi_level_percent": {"Ga 4p": 62, "Ba 5d": 16, "Ga 4s": 14, "Cu 3d": 3, "the rest": 5}, "states_at_the_fermi_level_per_eV_per_atom_of_its_element": {"Ba 5d": 0.32, "Cu 3d": 0.062, "Ga 4s": 0.044, "Ga 4p": 0.2}}, "ground_state": {"method": "r²SCAN", "program": "our DFT code", "energy_above_hull_meV_per_atom": 2, "magnetic_order": "none"}, "notes_on_the_results": {"notes": ["Within 1.5 eV of the Fermi level the density of states, per eV and atom and averaged over about 0.1 eV, is highest (0.51) at the upper end of that range. Within 1.5 eV of the Fermi level it is lowest (0.19) at +0.60 eV."]}, "run_times": {"this_property": ["Our DFT code, r²SCAN single point with density of states, 2 runs (8 atoms, 320 k-points, 2,025-point k-mesh for the density of states): 13 to 18 s each on 16 vCPUs (AMD EPYC).", "Of these, the runs added for the analysis of the shells (methods run: r²SCAN) used 3.5 vCPU-minutes.", "Of these, the runs added for the analysis of the Fermi level (methods run: r²SCAN) used 4.8 vCPU-minutes.", "A calculation may also rest on runs that weren't added for it."]}}